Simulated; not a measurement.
{"formula": "SrMg2Pd2Sn2", "space_group": "R-3m", "property": "optical response and colour of a metal", "method": {"name": "r²SCAN", "program": "dft", "known_error": "In our tests on 21 metals, its reflectance near 633 nm missed the measured one by 4 percentage points in the median, but by 19 to 28 in copper, TiN and AuAl₂, and in an earlier test by 38 in VN."}, "notes": ["The spectrum is that of independent particles, without local fields or spin–orbit coupling. The free electrons' damping isn't calculated, but taken as 0.1 eV. The transitions between bands are smeared by 0.1 eV, and their lifetimes, which would smooth peaks and dips, are left out.", "A reflectance is a flat surface's at normal incidence, and the colour is that of its mirror reflection in daylight. They and ε are means over polarisations. The film is free-standing and has that mean ε, and the sunlight is AM1.5G. The sphere is far smaller than the wavelength, and a value for a range is a mean over photon energy. The dip is the lowest clear local minimum from 390 to 750 nm, and its place is only rough.", "The lowest plasmon is taken as the first energy at which ε₁ rises through zero with an ε₂ under 2, or under 5 if that zero is sharp. The strongest peak of energy loss can lie far higher. Over 8 eV ε₁ often grazes zero, so the plasmon can be many eV wide, and another zero could have counted. Its energy hasn't been tested against measurement."], "structure": {"cell": {"a": 4.546, "c": 26.842}, "sites": [["Sr", "3a", 0, 0, 0], ["Mg", "6c", 0, 0, 0.1395], ["Pd", "6c", 0, 0, 0.4444], ["Sn", "6c", 0, 0, 0.2517]], "relaxed_in": "r²SCAN", "starting_structure": "a calculated one from the Alexandria database"}, "values": {"unscreened_plasma_energy_of_free_electrons_eV": 4.51, "least_unscreened_plasma_energy_over_polarisations_eV": 2.19, "polarisation_of_plasmon_and_onset": "across c", "lowest_plasmon_eV": 12.5, "interband_onset_eV": null, "reflectance_percent": {"450 nm": 25, "550 nm": 42, "633 nm": 62, "650 nm": 65}, "permittivity_at_633_nm": {"ε1": -5.5, "ε2": 5.6}, "dip_in_reflectance": {"wavelength_nm": 460, "reflectance_percent": 24}, "interband_ε2": {"0.5 eV": 67, "0.75 eV": 41, "1 eV": 29, "1.25 eV": 17, "1.5 eV": 11, "2 eV": 5.2, "3 eV": 7.3, "5 eV": 6.3}, "plasmonic_quality_−ε1/ε2_at_633_nm": 0.97, "colour_CIELAB": {"L*": 72, "a*": 13, "b*": 24, "C*": 27}, "sunlight_absorbed_by_an_opaque_piece_percent": 39, "daylight_through_a_10_nm_film_percent": 59, "width_of_hyperbolic_range_eV": 0.0, "absorption_of_a_small_sphere_in_water_um2_per_um3": {"400 to 700 nm": 29, "700 to 1350 nm": 5.7}, "mean_interband_ε2_from_800_to_2500_nm": 30}, "ground_state": {"method": "r²SCAN", "program": "dft", "energy_above_hull_meV_per_atom": 59, "magnetic_order": "none"}, "notes_on_the_results": {"notes": ["The free electrons' plasma energy is 4.51 eV (5.3 across c and 2.2 along c). The plasmon is given for light polarised across c, where the crystal conducts best. That polarisation's ε₁ first rises through zero at 2.41 eV, but with an ε₂ of 4.3 that is too damped to count as a plasmon. With such a loss a zero counts only if its width is under a fifth of its energy, and this one's width is 0.70 eV. The lowest zero that is sharp, or has little loss, is the plasmon at 12.50 eV.", "Up to 8 eV, the mean ε₂ of the transitions between bands has a local peak of 11 at 3.4 eV. For light polarised across c, the ε₂ of the transitions between bands is already over 1 at 0.3 eV, the lowest energy that is looked at, so no onset is given. A clear window, in which it stays under 1 just above the plasmon, is looked for only where the plasmon lies under 5 eV.", "At 633 nm, by axis, ε is −6.8 + 4.5i across c and −2.8 + 7.9i along c. Depending on the polarisation, it reflects 70% across c and 47% along c, a contrast of 22 points by the unrounded values.", "Between 0.5 and 5 eV, a small sphere of it in water absorbs with its most prominent peak at 2.17 eV, where its cross-section for each volume is 48 μm² per μm³ and ε is −3.1 + 4.1i for the polarisation that absorbs most. By 5 eV that cross-section has risen further, to 85. The sphere's plasmon needs ε₁ near −3.5 and a small ε₂.", "From 3.50 eV to 4.24 eV, ε₁ is negative for one polarisation and positive for another, and that is the widest of several such stretches. But to count as hyperbolic it has to be larger in size than ε₂ in both, and no such range is 0.05 eV wide. Within that stretch it comes nearest at 4.09 eV, where ε is −1.0 + 8.9i across c and 1.4 + 11i along c."]}, "run_times": {"this_property": ["r²SCAN single point with independent-particle optics (7 atoms, 400 k-points, 110 bands, k·p interpolation between the k-points): 66 s on 4 vCPUs (AMD EPYC)."]}}